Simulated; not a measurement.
{"formula": "Ti6Bi2N", "space_group": "P-3m1", "property": "orbital make-up of the electronic states", "method": {"name": "r²SCAN, with Löwdin's projections of the states", "program": "our DFT code", "known_error": "In our tests on 61 crystals, our DFT code and VASP agreed within 0.05 eV on a centre and 1 point on a share nine times in ten, but another choice of orbitals often changes a share by 10 to 60% of itself, and typically moves a centre by 0.1 eV, or by 0.3 for an early metal's d and 0.7 for a metal's p."}, "notes": ["Our DFT code projects the states on free atoms' orbitals, made orthogonal by Löwdin's method, and our own script averages over energy, so counts and shares are approximate.", "A shell's centre is the mean energy of the middle 80% of its filled states, over all its element's atoms, and its marks are the means around their 10% and 90% points. Its count includes its share of the bonds, so a formally empty shell has one too.", "What a shell has below the lowest energy that is counted, as in the 2s bands of N, O and F, is left out, so its count can be short.", "Energies are from the Fermi level, and states are counted down to −12 eV, or −17 for Bi 6s. A shell may have gaps between its marks, so its centre is a mean and needn't be a level. Weight in a distant band can pull a mark far out, and the centre too.", "Densities of states are of both spins, and are converged to about 5%, except beside narrow peaks and in dips. Those at the Fermi level are averaged over about 0.1 eV, so beside a steep edge they take in its tail.", "The rest of the states lies in shells that aren't named, such as most elements' outer s, or in no orbital, as between the atoms. Most metals' empty p shells aren't projected on, so their neighbours' counts and shares take in part of that weight.", "These states are calculated without spin–orbit coupling, which would split Bi 6p."], "caution": "The crystal's structure or ground state is in some doubt; see the notes after the results.", "structure": {"cell": {"a": 5.979, "c": 4.877}, "sites": [["Ti", "6i", 0.1587, 0.8413, 0.2614], ["Bi", "2d", "1/3", "2/3", 0.7584], ["N", "1a", 0, 0, 0]], "relaxed_in": "r²SCAN", "starting_structure": "a calculated one from the Alexandria database"}, "values": {"filled_shells": {"Ti 3d": {"electrons_per_atom": 2.9, "centre_eV": -1.46, "lower_mark_eV": -4.8, "upper_mark_eV": -0.2}, "Bi 6s": {"electrons_per_atom": 1.6, "centre_eV": -12.2, "lower_mark_eV": -12.6, "upper_mark_eV": -10.5}, "Bi 6p": {"electrons_per_atom": 3.8, "centre_eV": -3.98, "lower_mark_eV": -5.8, "upper_mark_eV": -2.6}, "N 2p": {"electrons_per_atom": 4.1, "centre_eV": -5.44, "lower_mark_eV": -6.2, "upper_mark_eV": -3.9}}, "states_at_the_fermi_level_per_eV_per_atom": 0.88, "mean_states_per_eV_per_atom_in_ranges_from_the_fermi_level": {"−1.5 to 0 eV": 0.96, "−0.3 to 0 eV": 1.03, "0 to 0.3 eV": 0.87, "0 to 1.5 eV": 0.84}, "shares_at_the_fermi_level_percent": {"Ti 3d": 86, "Bi 6p": 4, "N 2p": 1, "Bi 6s": 1, "the rest": 8}, "states_at_the_fermi_level_per_eV_per_atom_of_its_element": {"Ti 3d": 1.13, "Bi 6s": 0.022, "Bi 6p": 0.15, "N 2p": 0.11}}, "ground_state": {"method": "r²SCAN", "program": "our DFT code", "energy_above_hull_meV_per_atom": 64, "magnetic_order": "antiferromagnetic", "kind_of_order_is_decided_in_this_method": false}, "notes_on_the_results": {"notes": ["Within 1.5 eV of the Fermi level the density of states, per eV and atom and averaged over about 0.1 eV, is highest (1.55) at −0.85 eV. It stays above half of that from −1.13 to +0.53 eV. Within 1.5 eV of the Fermi level it is lowest (0.14) at the lower end of that range.", "The remaining notes are on the crystal's structure and ground state.", "The magnetic order is undecided, since the lowest states are too close to rank with confidence. DFT often gives a metal weak moments that the real one lacks, so this one's may not be real.", "In its magnetic order, a distortion strains the crystal by up to 0.3%, which is averaged out in the structure that is given."]}, "run_times": {"this_property": ["Our DFT code, r²SCAN single point with density of states (9 atoms, 7×7×7 k-mesh, 2,366-point k-mesh for the density of states, spin-polarised): 3.2 min on 16 vCPUs (AMD EPYC)."]}}